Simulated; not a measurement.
{"formula": "Cu3Zn2Ga8", "space_group": "P2/m", "property": "orbital make-up of the electronic states", "method": {"name": "r²SCAN, with Löwdin's projections of the states", "program": "our DFT code", "known_error": "In our tests on 61 crystals, our DFT code and VASP agreed within 0.05 eV on a centre and 1 point on a share nine times in ten, but another choice of orbitals often changes a share by 10 to 60% of itself, and typically moves a centre by 0.1 eV, or by 0.3 for an early metal's d and 0.7 for a metal's p."}, "notes": ["Our DFT code projects the states on free atoms' orbitals, made orthogonal by Löwdin's method, and our own script averages over energy, so counts and shares are approximate.", "A shell's centre is the mean energy of the middle 80% of its filled states, over all its element's atoms, and its marks are the means around their 10% and 90% points. Its count includes its share of the bonds, so a formally empty shell has one too.", "In our tests against measurement (in arXiv:1505.05245 and arXiv:2007.11150), r²SCAN put the d states of Zn and Cd 1.6 to 3.2 eV too high.", "Energies are from the Fermi level, and states are counted down to −12 eV, or −17 for Zn 3d, Ga 4s and Ga 4p. A shell may have gaps between its marks, so its centre is a mean and needn't be a level. Weight in a distant band can pull a mark far out, and the centre too.", "Densities of states are of both spins, and are converged to about 5%, except beside narrow peaks and in dips. Those at the Fermi level are averaged over about 0.1 eV, so beside a steep edge they take in its tail.", "The rest of the states lies in shells that aren't named, such as most elements' outer s, or in no orbital, as between the atoms. Most metals' empty p shells aren't projected on, so their neighbours' counts and shares take in part of that weight."], "values": {"filled_shells": {"Cu 3d": {"electrons_per_atom": 9.7, "centre_eV": -3.81, "lower_mark_eV": -5.0, "upper_mark_eV": -2.7}, "Zn 3d": {"electrons_per_atom": 9.9, "centre_eV": -7.96, "lower_mark_eV": -8.3, "upper_mark_eV": -7.6}, "Ga 4s": {"electrons_per_atom": 1.2, "centre_eV": -6.39, "lower_mark_eV": -10.2, "upper_mark_eV": -1.4}, "Ga 4p": {"electrons_per_atom": 2.3, "centre_eV": -4.05, "lower_mark_eV": -8.9, "upper_mark_eV": -0.8}}, "states_at_the_fermi_level_per_eV_per_atom": 0.28, "mean_states_per_eV_per_atom_in_ranges_from_the_fermi_level": {"−1.5 to 0 eV": 0.31, "−0.3 to 0 eV": 0.28, "0 to 0.3 eV": 0.29, "0 to 1.5 eV": 0.3}, "shares_at_the_fermi_level_percent": {"Ga 4p": 61, "Ga 4s": 19, "Cu 3d": 8, "Zn 3d": 1, "the rest": 10}, "states_at_the_fermi_level_per_eV_per_atom_of_its_element": {"Cu 3d": 0.098, "Zn 3d": 0.016, "Ga 4s": 0.087, "Ga 4p": 0.28}}, "structure": {"cell": {"a": 7.567, "b": 3.918, "c": 7.943, "beta": 117.7}, "sites": [["Cu", "1a", 0, 0, 0], ["Cu", "2n", 0.0357, 0.5, 0.7944], ["Zn", "2m", 0.4698, 0, 0.6967], ["Ga", "2m", 0.2083, 0, 0.3532], ["Ga", "2m", 0.2901, 0, 0.9024], ["Ga", "2n", 0.2003, 0.5, 0.5851], ["Ga", "2n", 0.2793, 0.5, 0.1484]], "relaxed_in": "r²SCAN", "starting_structure": "a calculated one from the Alexandria database"}, "ground_state": {"method": "r²SCAN", "program": "our DFT code", "energy_above_hull_meV_per_atom": 83, "magnetic_order": "none"}, "notes_on_the_results": {"notes": ["Within 1.5 eV of the Fermi level the density of states, per eV and atom and averaged over about 0.1 eV, is highest (0.34) at −1.45 eV. Within 1.5 eV of the Fermi level it is lowest (0.28) at −0.05 eV."]}, "run_times": {"this_property": ["Our DFT code, r²SCAN single point with density of states (13 atoms, 270 k-points, 1,700-point k-mesh for the density of states): 46 s on 16 vCPUs (AMD EPYC)."]}}